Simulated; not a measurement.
{"film": "amorphous Ga₂O₃", "defect": "one added H", "method": "Plane-wave PAW DFT in VASP 6.6.1, with the potentials In_d, Ga_d_GW, Zn, O and H, at 450 eV, in a periodic amorphous cell of about 72 metal atoms, made self-consistent at the one k-point (¼, ¼, ¼). Each run begins with a rough one in PBEsol, which in a charged cell gives a BRMIX warning, as it starts from neutral atoms. Every run is a single point at a structure that r²SCAN relaxed in our DFT code, in a cell that a learned potential had quenched. A defect's structure is a minimum from a search about one site. It needn't be the lowest there, nor its charge the stable one. The cell has one defect for about 100 O, and a uniform background cancels any charge. Its O are matched to the perfect film's by the least movement, which also names any vacant site, and a distance from the defect is from the nearest of that site and its H. r²SCAN and LAK are meta-GGAs, and HSE06 is a screened hybrid. A quadrupole coupling, as NMR sees it, is C_Q = eQV_zz/h, where V_zz is the largest principal value in size of the electric field gradient at the nucleus, with the atoms at rest and no spin. η is that tensor's asymmetry, from 0 to 1, and near 1 the sign of C_Q means little. Q is 2.85783 for ²H, −25.58 for ¹⁷O, 772 for ¹¹⁵In, 107 for ⁷¹Ga and 122 for ⁶⁷Zn, in mb (Pyykkö, Mol. Phys. 116, 1328, 2018), the last good to 8%. The cores are frozen, so their polarisation is left out. The atoms described are any H, any hydroxyl's O, the nearest metal to any H on metal and, where electrons are trapped, the nearby metal or pair of metals whose spheres gain most s electrons in r²SCAN. Beside an H, those must also match the metals that hold the electrons in our DFT code. If that leaves no O or no metal, the most changed one is added, which is that within 4 Å whose 1s level the defect moves most, up or down. In, Ga and Zn count as bonded to O within 2.65, 2.35 and 2.5 Å, and to H within 2.45, 2.2 and 2.25, and H to O within 1.3.", "film's_making": "The film is modelled by 8 cubic, periodic and stoichiometric cells of 180 atoms, with no surface and no hydrogen of their own. A learned potential cooled each from a melt, at 10 K/ps from 1,900 to 700 K, at no pressure. r²SCAN relaxed the cells to zero pressure, though a cube keeps a shear stress of about 1 GPa, and aged them: it put a vacancy (neutral, and +2) or a proton at each O, or a hydride beside each metal atom, relaxed, undid that and relaxed again, and kept any form that was over 0.04 eV lower with no O–O or metal–metal bond. A wider search can still find lower ones. A sputtered or ALD film isn't made so, and its structure may differ.", "known_errors": "Against PySCF's r²SCAN with all electrons in 11 small molecules, the gradients at In, Ga and Zn were on average 10 to 12% too small with the usual potentials, and 2 to 4% with semicore ones, which free the next s and p shells. With either they were about 4% too small at O, and 3% too large at H. In four cells of amorphous InGaZnO₄, semicore potentials raised In's by 10%, Ga's by 9% and Zn's by 4%. No value here is corrected for that. In five defects' cells with the usual potentials, a cutoff of 600 eV or four k-points moved an element's in r²SCAN by under 1% on average. No larger cell was tried, and no second code has repeated a film.", "lab_check": "Against seven measured couplings of Zn, Ga and O in crystalline oxides and hydroxides, r²SCAN's median miss was 20%, which misses our bar of 15%, LAK's 20% and HSE06's 18%. r²SCAN's were 20 to 26% too small at three Ga, 43% at the one Zn, and up to 17% too large at three O. With semicore potentials, which we tried afterwards, its median miss was 18%. We found none at In or H, or in a film.", "series": "Quadrupole couplings: added H atoms in amorphous Ga₂O₃", "cell": {"name": "cell 4, site 104", "atoms_with_no_defect": "Ga72 O108", "side_Å": 12.82, "film's_density_g/cm³": 5.26}, "charge": "−1", "hydrogen_is": "a hydroxyl", "atoms_within_4_Å_of_the_defect_or_described_below,_by_their_numbers_in_this_cell,_xyz_in_Å": "H 180: 0.00 0.00 0.00; O 86: 0.75 0.62 -0.29; O 156: -0.42 -1.48 0.39; Ga 65: 1.94 -0.72 -0.69; Ga 37: 0.57 2.39 -1.04; O 155: 2.29 -1.05 1.23; O 146: -0.92 1.76 -2.04; Ga 56: -2.14 -2.05 0.39; O 104: 1.49 -2.35 -1.37; Ga 32: 0.15 -3.20 -0.31; Ga 71: -0.27 0.44 -3.23; Ga 35: 2.15 0.29 2.47; O 157: -1.58 -0.78 -2.78; O 168: -0.16 3.25 0.51; O 159: 1.48 0.01 -2.95; O 97: -2.73 1.54 1.17; Ga 46: -2.25 0.36 2.56; O 162: 1.49 2.02 2.42; O 176: 2.39 2.70 -0.35; Ga 64: -0.62 -1.11 3.53; O 134: -3.14 -1.17 1.71; O 148: -1.41 -3.16 -1.51; O 83: 3.71 -0.17 -0.99; Ga 33: -1.86 3.15 1.19; Ga 63: -3.22 -0.30 -2.15; O 160: -3.50 -1.49 -0.82", "about_this_form": ["A wider search in r²SCAN has since found a lower form at this site and charge.", "Its H is bonded as at charge +1, and metals nearby trap the two further electrons. Except in Ga-rich films with no In, such forms nearly always lie over their site's form at +1 in HSE06, even with the Fermi level at the conduction edge.", "The film doesn't go back once this defect is undone, so its changes include a lasting rearrangement."], "nuclei": [{"nucleus": "²H of atom 180", "is": "a hydroxyl's H", "neighbours_(and_how_many_O_each_metal_has)": "nearest O at 1.019 and 1.59 Å; its O has Ga at 1.83 Å (4 O), Ga at 1.93 Å (5 O)", "C_Q_MHz": {"r²SCAN": 0.165, "LAK": 0.162, "HSE06": 0.165}, "η": {"r²SCAN": 0.11, "LAK": 0.11, "HSE06": 0.1}}, {"nucleus": "¹⁷O of atom 86", "is": "a hydroxyl's O", "neighbours_(and_how_many_O_each_metal_has)": "Ga at 1.83 Å (4 O), Ga at 1.93 Å (5 O); H at 1.019 Å", "from_the_defect_Å": 1.02, "in_the_perfect_film": "Ga at 1.83 Å (5 O), Ga at 1.90 Å (4 O), Ga at 1.93 Å (5 O)", "moved_from_there_Å": 0.05, "in_the_perfect_film_in_r²SCAN": {"C_Q_MHz": 4.85, "η": 0.31}, "C_Q_MHz": {"r²SCAN": 6.57, "LAK": 6.41, "HSE06": 6.7}, "η": {"r²SCAN": 0.38, "LAK": 0.47, "HSE06": 0.35}}, {"nucleus": "⁷¹Ga of atom 64", "is": "a metal with a share of the trapped electrons", "neighbours": "O at 1.88, 1.94 and 1.95 Å; nearest metal Ga at 2.41 Å", "from_the_defect_Å": 3.75, "in_the_perfect_film": "O at 1.86, 1.91, 1.92, 2.02 and 2.04 Å; nearest metal Ga at 2.92 Å", "moved_from_there_Å": 0.75, "s_electrons_gained_in_r²SCAN": 0.16, "in_the_perfect_film_in_r²SCAN": {"C_Q_MHz": -16.9, "η": 0.63}, "C_Q_MHz": {"r²SCAN": 26.6, "LAK": 27.6, "HSE06": 27.7}, "η": {"r²SCAN": 0.77, "LAK": 0.82, "HSE06": 0.79}}, {"nucleus": "⁷¹Ga of atom 46", "is": "a metal with a share of the trapped electrons", "neighbours": "O at 1.88, 1.96, 1.97 and 2.18 Å; nearest metal Ga at 2.41 Å", "from_the_defect_Å": 3.43, "in_the_perfect_film": "O at 1.85, 1.90, 1.94, 1.96 and 2.09 Å; nearest metal Ga at 2.91 Å", "moved_from_there_Å": 0.19, "s_electrons_gained_in_r²SCAN": 0.13, "in_the_perfect_film_in_r²SCAN": {"C_Q_MHz": -9.1, "η": 0.96}, "C_Q_MHz": {"r²SCAN": -26.4, "LAK": -28.0, "HSE06": -27.6}, "η": {"r²SCAN": 0.4, "LAK": 0.38, "HSE06": 0.4}}], "other_atoms_within_4_Å": {"columns": "the atom (and its neighbours), its distance from the defect in Å, C_Q in MHz in the perfect film in r²SCAN, the same here in r²SCAN, LAK and HSE06, and η here in r²SCAN", "rows": ["O 156 (Ga2, was Ga3) 1.59 5.91 4.46 4.19 4.64 0.45", "Ga 65 (4 O, was 5 O) 2.18 -17.6 20.2 20.5 20.9 0.83", "Ga 37 (5 O) 2.66 16.3 17.1 17.1 17.5 0.40", "O 155 (Ga3) 2.81 -4.57 6.51 6.20 6.67 0.38", "O 146 (Ga3) 2.84 6.26 5.98 5.66 6.13 0.27", "Ga 56 (5 O) 2.99 17.1 -20.4 -20.4 -21.2 0.28", "O 104 (Ga3) 3.10 7.18 6.25 5.90 6.43 0.29", "Ga 32 (6 O, was 5 O) 3.21 17.1 -9.5 -9.5 -10.0 0.55", "Ga 71 (4 O) 3.27 10.4 -16.6 -16.6 -17.3 0.46", "Ga 35 (4 O) 3.29 15.1 -14.2 -14.3 -15.0 0.15", "O 157 (Ga3) 3.29 6.00 5.97 5.59 6.18 0.30", "O 168 (Ga3) 3.29 6.29 6.62 6.22 6.82 0.36", "O 159 (Ga2, was Ga3) 3.30 6.71 6.43 6.10 6.60 0.60", "O 97 (Ga3) 3.35 4.88 4.65 4.28 4.94 0.38", "O 162 (Ga3) 3.49 5.79 6.79 6.45 6.96 0.33", "O 176 (Ga3) 3.63 4.31 3.19 2.99 3.33 0.31", "O 134 (Ga4, was Ga3) 3.76 5.78 -3.90 -3.74 -4.03 0.82", "O 148 (Ga4, was Ga3) 3.78 4.90 3.93 3.81 3.99 0.59", "O 83 (Ga3) 3.84 5.71 6.45 6.10 6.60 0.34", "Ga 33 (5 O, was 4 O) 3.85 25.8 26.2 26.5 27.1 0.28", "Ga 63 (4 O) 3.88 9.8 14.3 14.2 14.8 0.51", "O 160 (Ga3) 3.89 5.13 5.26 4.95 5.45 0.40"]}, "run_times": ["r²SCAN ground state, with core levels and field gradients, in VASP, 2 runs (180 to 181 atoms): 483 to 490 s each on 16 vCPUs (Intel Xeon).", "LAK ground state, with core levels and field gradients, in VASP (181 atoms): 794 s on 16 vCPUs (AMD EPYC).", "HSE06 ground state, with core levels and field gradients, in VASP (181 atoms): 2,742 s on 16 vCPUs (AMD EPYC)."]}